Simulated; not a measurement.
{"formula": "AgCd2GaS4", "space_group": "Pmn2_1", "property": "piezoelectric response", "method": {"name": "r²SCAN, from the Berry phases and stresses of strained cells, the Born charges and the vibrations at Γ, at 0 K", "program": "dft", "known_error": "In our tests of r²SCAN on three crystals like wurtzite, d₃₃ was 2 to 20% from the measured one, and a soft crystal's coefficients, or those whose electrons' and atoms' parts largely cancel, can be much further off."}, "notes": ["The coefficients are the independent ones of one domain, in Voigt's notation, with x along a and y in the plane of a and b. e is for a held strain, and d for a free crystal.", "The remaining notes are on the crystal's structure and ground state.", "r²SCAN puts Cu's and Ag's filled d levels too high, so such a compound's gap is typically 0.6 to 1.1 eV too narrow, and can close."], "structure": {"cell": {"a": 8.179, "b": 6.925, "c": 6.632}, "sites": [["Ag", "2a", 0, 0.1595, 0], ["Cd", "4b", 0.2471, 0.324, 0.496], ["Ga", "2a", 0, 0.8227, 0.4998], ["S", "2a", 0, 0.1338, 0.6144], ["S", "2a", 0, 0.8198, 0.1556], ["S", "4b", 0.2325, 0.675, 0.6125]], "relaxed_in": "r²SCAN", "starting_structure": "a measured one from the Crystallography Open Database"}, "values": {"largest_longitudinal_e_C_per_m2": 0.38, "largest_longitudinal_d_pC_per_N": 7.4, "largest_shear_d_pC_per_N": 12.1, "size_of_hydrostatic_d_pC_per_N": 1.0, "largest_longitudinal_g_mV_m_per_N": 85.7, "largest_thickness_coupling_k2_percent": 1.7, "largest_shear_thickness_coupling_k2_percent": 4.1, "largest_clamped_film_e31f_C_per_m2": 0.43, "largest_harvesting_figure_GPa": 2.2, "e_C_per_m2": {"e15": 0.2, "e24": 0.19, "e31": 0.23, "e32": 0.26, "e33": -0.38}, "d_pC_per_N": {"d15": 11.9, "d24": 12.1, "d31": 3.8, "d32": 4.6, "d33": -7.4}, "elastic_constants_GPa": {"C11": 88.0, "C12": 52.3, "C13": 46.0, "C22": 87.6, "C23": 46.0, "C33": 103, "C44": 15.6, "C55": 16.5, "C66": 17.6}}, "ground_state": {"method": "r²SCAN", "program": "dft", "energy_above_hull_meV_per_atom": 0, "magnetic_order": "none"}, "notes_on_the_results": {"notes": ["The longitudinal e is largest in size along c, at −0.38 C/m². Of that, +0.66 comes from the electrons with the atoms held, and −1.04 from the atoms' shifts.", "A plate's most nearly longitudinal thickness vibration has a coupling k² of up to 1.7%, with the plate's normal along c. Along it, the static permittivity with the cell held is 9.2, and the stiffness against stretching is 103 GPa. A shear thickness vibration's k² is up to 4.1%, with the normal along (x, y, z) = (0.00, 0.52, 0.85).", "In a film that its substrate holds in the plane, the transverse coefficient e₃₁,f, which is the charge on its faces for a stretch in the plane, is up to 0.43 C/m² in size, with the film's normal along c. The harvesting figure e₃₁,f²/ε is up to 2.2 GPa, with the normal along c, where the film's relative permittivity is 9.4.", "In size, the largest longitudinal d is 7.4 pC/N, along c. The largest voltage coefficient g of a plate with electrodes on its faces, which is d over the free crystal's permittivity, both along its normal, is 85.7 mV m/N, along c. The largest shear coefficient of any cut is 12.1 pC/N in size, with the field along b, and the shear in a plane that contains the field. The hydrostatic coefficient, which is the polarisation that an equal pressure on all sides gives, is 1.0 pC/N in size. For a field along the polar axis, in whichever sense gives the larger result, the least of the three principal strain coefficients is −4.6 pC/N."]}, "run_times": {"this_property": ["r²SCAN DFPT Γ-point phonons, permittivity and Born charges with their ground state (16 atoms, 48 k-points, 640-point k-mesh for the field's response in a reduced basis): 12 min on 16 vCPUs (AMD EPYC).", "r²SCAN single point with Berry-phase polarisation (16 atoms, 100 k-points): 1.7 min on 4 vCPUs (Intel Xeon).", "r²SCAN single point with Berry-phase polarisation, 6 runs (16 atoms, 100 k-points): 28 to 96 s each on 16 vCPUs (AMD EPYC), summing to 4.7 min.", "Together these used 4.5 vCPU-hours."]}}